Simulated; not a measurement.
{"material": "amorphous Al₀.₆Si₀.₄O₀.₆₈N₀.₆₈ on Si", "family": "amorphous insulators on silicon, germanium and other cubic channels", "design": {"channel": "Si", "host": "Al", "guest": "Si", "share": 0.4, "nitrogen": 0.5}, "what": "one cell of amorphous Al₀.₆Si₀.₄O₀.₆₈N₀.₆₈", "formula": "Al33N37O38Si22", "method": "Quenched from the melt with the learned potential PET-MAD, which also gave the vibrations, and relaxed with its cell in r²SCAN (our DFT code). The gap with vibrations is from one snapshot, so its difference from the gap at rest is noisy. A gap is at Γ. It passes over one filled level for every 20 anions, and up to as many empty ones that are spread over fewer than ten atoms. The optical permittivity is from r²SCAN in VASP.", "check_against_measurements": {"summary": "This method failed its check, against internal photoemission from one group on 12 channels and photoemission from seven groups on silicon. Between channels, a change in the insulator's conduction edge over the channel's valence edge was 0.68 eV off (root mean square), where 0.5 was allowed and predicting no change gives 0.70. A change of insulator was 0.69 eV off for electrons, against 0.64, and 0.87 for holes, against 0.92. Without silica, both were about twice as far off as predicting no change. Against internal photoemission, the conduction edges of insulators other than silica lay 0.5 eV too low on silicon, on average, and 0.5 eV too high on germanium. Barriers for holes were 0.7 eV too high on average, and Al₂O₃'s and HfO₂'s on silicon 0.9 to 2.3 eV too high. Nine of the alloy channels weren't compared, SiGe among them. The channel's gap, which the barrier for electrons subtracts, is unchecked, as are the density, the permittivity and the bonds.", "properties": {}}, "caveats": ["By our own rule, a cell is partly crystallised if its cations' strongest Bragg peak is over half a perfect crystal's. Glassy ones have 0.15 to 0.4 of it, and some lie between.", "The hybrid's gaps of these glasses can miss those of real films by about 2 eV either way. Silica's is 9.9 eV against a measured 8.9 (Afanas'ev and Stesmans, 2000)."], "quench_ps": 13.8, "partly_crystallised": false, "density_g_cm3": 2.549, "optical_permittivity_zz": 2.956, "gap_ev": {"r2scan": 3.25, "hse06": 4.117, "dielectric_dependent_pbe0": 5.616, "dielectric_dependent_pbe0_with_vibrations": 5.136}, "cations": {"Al": {"anions_around": 4.091, "median_bond_angstrom": 1.856}, "Si": {"anions_around": 3.909, "median_bond_angstrom": 1.683}}, "largest_force_left_ev_angstrom": 0.021, "structure_from_learned_potential": {"lattice_angstrom": [[12.016, 0.0, 0.0], [0.0, 12.016, 0.0], [0.0, 0.0, 12.016]], "sites_fractional": [["Si", 0.8065, 0.9315, 0.2664], ["N", 0.9107, 0.3678, 0.979], ["O", 0.4981, 0.961, 0.9309], ["Al", 0.8477, 0.2462, 0.6229], ["Al", 0.2185, 0.9245, 0.8203], ["Al", 0.7991, 0.8693, 0.9669], ["N", 0.0942, 0.439, 0.8166], ["O", 0.8676, 0.4787, 0.1768], ["Si", 0.1145, 0.6596, 0.6386], ["O", 0.5006, 0.7518, 0.3297], ["O", 0.4283, 0.0931, 0.5339], ["Al", 0.3109, 0.5915, 0.6292], ["N", 0.0408, 0.7757, 0.6705], ["N", 0.3262, 0.3629, 0.8378], ["Si", 0.5692, 0.6187, 0.6408], ["O", 0.7172, 0.2938, 0.2801], ["O", 0.7009, 0.3895, 0.0803], ["N", 0.9068, 0.1489, 0.0944], ["Al", 0.2269, 0.2396, 0.4901], ["O", 0.7475, 0.9081, 0.7021], ["N", 0.327, 0.0135, 0.7447], ["N", 0.9223, 0.897, 0.3339], ["Si", 0.3553, 0.3438, 0.6986], ["N", 0.125, 0.8666, 0.43], ["Si", 0.8119, 0.4572, 0.0559], ["Si", 0.986, 0.2379, 0.0187], ["N", 0.9922, 0.0169, 0.5291], ["Al", 0.0877, 0.2917, 0.7697], ["O", 0.5496, 0.945, 0.1522], ["O", 0.1126, 0.3109, 0.4475], ["Al", 0.0003, 0.1738, 0.2139], ["O", 0.7132, 0.4743, 0.3695], ["Al", 0.6516, 0.6756, 0.9922], ["Al", 0.6077, 0.3757, 0.3305], ["Si", 0.9499, 0.5653, 0.4906], ["Si", 0.8875, 0.6247, 0.9094], ["N", 0.3296, 0.8647, 0.5407], ["Al", 0.6258, 0.2445, 0.7523], ["Al", 0.2354, 0.484, 0.8781], ["N", 0.6725, 0.8033, 0.9053], ["Si", 0.9866, 0.4763, 0.7242], ["Al", 0.3867, 0.6741, 0.0368], ["Al", 0.3543, 0.9851, 0.4526], ["O", 0.4402, 0.1581, 0.9085], ["Si", 0.6507, 0.8525, 0.1653], ["N", 0.7955, 0.0692, 0.3015], ["N", 0.3847, 0.9424, 0.3097], ["O", 0.2422, 0.3802, 0.2203], ["Al", 0.3612, 0.3536, 0.2877], ["O", 0.9998, 0.5977, 0.9771], ["O", 0.2864, 0.742, 0.3446], ["N", 0.3412, 0.8105, 0.8223], ["O", 0.896, 0.5554, 0.7905], ["Si", 0.1056, 0.0127, 0.4419], ["N", 0.0171, 0.2032, 0.8812], ["Al", 0.4789, 0.1892, 0.433], ["Si", 0.5904, 0.3598, 0.5881], ["Al", 0.6429, 0.2846, 0.0051], ["Si", 0.3857, 0.8011, 0.2771], ["Al", 0.6273, 0.854, 0.6343], ["Al", 0.0353, 0.4596, 0.9601], ["Al", 0.9077, 0.0535, 0.4051], ["O", 0.5184, 0.8915, 0.7267], ["O", 0.4873, 0.4085, 0.2652], ["Si", 0.6116, 0.7919, 0.3937], ["Al", 0.8653, 0.2801, 0.836], ["O", 0.9048, 0.2262, 0.4883], ["O", 0.3355, 0.4516, 0.6198], ["O", 0.0466, 0.0899, 0.3344], ["N", 0.7057, 0.2958, 0.6312], ["O", 0.8225, 0.5656, 0.5402], ["Al", 0.5133, 0.0698, 0.0322], ["N", 0.7757, 0.9165, 0.1165], ["N", 0.6614, 0.7087, 0.681], ["N", 0.9431, 0.341, 0.7053], ["Si", 0.0036, 0.8003, 0.3868], ["Al", 0.0212, 0.8135, 0.8175], ["Al", 0.8321, 0.3966, 0.2882], ["Si", 0.3977, 0.2887, 0.9378], ["O", 0.5148, 0.342, 0.9705], ["O", 0.5048, 0.6872, 0.9527], ["O", 0.1487, 0.7993, 0.8906], ["O", 0.9348, 0.4418, 0.4179], ["Si", 0.4661, 0.0298, 0.2354], ["O", 0.3475, 0.2664, 0.4042], ["O", 0.591, 0.872, 0.4994], ["Al", 0.7554, 0.7759, 0.7803], ["N", 0.2236, 0.0784, 0.4865], ["Al", 0.5145, 0.823, 0.8763], ["N", 0.6505, 0.1429, 0.076], ["N", 0.4961, 0.3096, 0.6846], ["Si", 0.7063, 0.5569, 0.4778], ["O", 0.5589, 0.3134, 0.4596], ["N", 0.9816, 0.671, 0.4113], ["O", 0.3153, 0.2798, 0.0444], ["Si", 0.2498, 0.7053, 0.8539], ["N", 0.0931, 0.2471, 0.113], ["Al", 0.788, 0.0692, 0.0498], ["O", 0.4094, 0.0907, 0.1308], ["N", 0.5405, 0.1242, 0.3123], ["Al", 0.9554, 0.0706, 0.8302], ["N", 0.851, 0.1404, 0.7342], ["N", 0.2094, 0.6217, 0.7466], ["Al", 0.6789, 0.1542, 0.2456], ["O", 0.7144, 0.2773, 0.8707], ["O", 0.6635, 0.677, 0.4415], ["N", 0.8856, 0.7663, 0.8737], ["N", 0.6042, 0.5045, 0.5686], ["N", 0.2843, 0.6121, 0.9518], ["N", 0.2134, 0.6652, 0.5378], ["O", 0.1672, 0.4315, 0.016], ["O", 0.9452, 0.2886, 0.2933], ["O", 0.4432, 0.6545, 0.6502], ["Al", 0.7468, 0.0384, 0.7775], ["Al", 0.301, 0.1034, 0.6276], ["N", 0.0302, 0.5454, 0.608], ["Al", 0.4685, 0.045, 0.8117], ["Al", 0.032, 0.9217, 0.6348], ["O", 0.6065, 0.096, 0.7686], ["Al", 0.3776, 0.868, 0.6824], ["N", 0.8272, 0.0081, 0.9087], ["N", 0.6923, 0.8536, 0.2994], ["N", 0.2518, 0.2481, 0.6477], ["Si", 0.2037, 0.3306, 0.1014], ["O", 0.3769, 0.7599, 0.1488], ["O", 0.6312, 0.7286, 0.1247], ["Si", 0.9846, 0.313, 0.4216], ["N", 0.7739, 0.5788, 0.9819], ["Si", 0.2406, 0.7812, 0.4666], ["N", 0.0622, 0.9665, 0.7837]]}, "structure_after_r2scan": {"lattice_angstrom": [[11.878, 0.15, -0.006], [0.15, 11.998, -0.098], [-0.006, -0.098, 12.044]], "sites_fractional": [["Si", 0.8233, 0.9275, 0.2597], ["N", 0.9125, 0.3667, 0.9781], ["O", 0.4978, 0.9625, 0.9335], ["Al", 0.8489, 0.2459, 0.6251], ["Al", 0.2168, 0.9258, 0.8221], ["Al", 0.7992, 0.8693, 0.9647], ["N", 0.0963, 0.4366, 0.8156], ["O", 0.8676, 0.4799, 0.1764], ["Si", 0.1114, 0.6577, 0.6357], ["O", 0.5098, 0.7652, 0.3209], ["O", 0.4214, 0.0943, 0.537], ["Al", 0.3101, 0.5887, 0.632], ["N", 0.0327, 0.7731, 0.6661], ["N", 0.3262, 0.3633, 0.8408], ["Si", 0.5693, 0.6195, 0.6424], ["O", 0.7139, 0.2902, 0.2799], ["O", 0.7027, 0.3911, 0.0819], ["N", 0.9116, 0.1472, 0.0896], ["Al", 0.2211, 0.2365, 0.4953], ["O", 0.7508, 0.9063, 0.7012], ["N", 0.3245, 0.0144, 0.7498], ["N", 0.9494, 0.8775, 0.2881], ["Si", 0.3528, 0.3426, 0.7022], ["N", 0.1261, 0.8627, 0.4324], ["Si", 0.8127, 0.4589, 0.0548], ["Si", 0.9908, 0.2358, 0.0165], ["N", 0.9785, 0.0104, 0.5203], ["Al", 0.0977, 0.288, 0.7653], ["O", 0.5514, 0.9463, 0.1598], ["O", 0.1087, 0.3117, 0.4499], ["Al", 0.0036, 0.1702, 0.2101], ["O", 0.7089, 0.4717, 0.3686], ["Al", 0.6523, 0.6784, 0.9917], ["Al", 0.6025, 0.3725, 0.3343], ["Si", 0.9494, 0.5656, 0.4899], ["Si", 0.8886, 0.6244, 0.9084], ["N", 0.3326, 0.8637, 0.5435], ["Al", 0.6272, 0.2449, 0.7549], ["Al", 0.2342, 0.487, 0.8788], ["N", 0.6723, 0.803, 0.9031], ["Si", 0.9889, 0.4734, 0.7222], ["Al", 0.3848, 0.6792, 0.037], ["Al", 0.3486, 0.9851, 0.4564], ["O", 0.4398, 0.1593, 0.9125], ["Si", 0.6565, 0.8539, 0.1689], ["N", 0.8012, 0.0652, 0.3016], ["N", 0.3775, 0.9476, 0.3113], ["O", 0.234, 0.3816, 0.227], ["Al", 0.3525, 0.3563, 0.298], ["O", 0.0012, 0.5957, 0.9765], ["O", 0.2965, 0.7402, 0.3494], ["N", 0.3414, 0.8102, 0.8234], ["O", 0.8962, 0.5541, 0.7887], ["Si", 0.0981, 0.008, 0.4394], ["N", 0.0222, 0.2017, 0.8782], ["Al", 0.4757, 0.1881, 0.4385], ["Si", 0.5889, 0.3593, 0.5904], ["Al", 0.6466, 0.2844, 0.0068], ["Si", 0.3867, 0.8064, 0.2773], ["Al", 0.6284, 0.8564, 0.6332], ["Al", 0.0357, 0.4569, 0.958], ["Al", 0.9011, 0.0871, 0.4133], ["O", 0.5189, 0.8948, 0.728], ["O", 0.4787, 0.4097, 0.2741], ["Si", 0.6205, 0.7966, 0.391], ["Al", 0.8705, 0.2796, 0.8357], ["O", 0.9005, 0.2288, 0.4839], ["O", 0.3315, 0.4474, 0.6213], ["O", 0.0437, 0.0925, 0.336], ["N", 0.7058, 0.2958, 0.6342], ["O", 0.8206, 0.5682, 0.5384], ["Al", 0.5116, 0.0723, 0.0345], ["N", 0.7768, 0.9189, 0.1132], ["N", 0.6614, 0.71, 0.6787], ["N", 0.947, 0.3379, 0.7032], ["Si", 0.0109, 0.7934, 0.3733], ["Al", 0.0198, 0.8136, 0.813], ["Al", 0.8252, 0.3955, 0.2816], ["Si", 0.3996, 0.2919, 0.9405], ["O", 0.5188, 0.3443, 0.9671], ["O", 0.5041, 0.6899, 0.9537], ["O", 0.1465, 0.8015, 0.8895], ["O", 0.9311, 0.4435, 0.4144], ["Si", 0.4626, 0.0313, 0.2386], ["O", 0.3417, 0.2659, 0.4108], ["O", 0.5984, 0.8777, 0.4976], ["Al", 0.7566, 0.7742, 0.7781], ["N", 0.2136, 0.0761, 0.4932], ["Al", 0.5137, 0.824, 0.8774], ["N", 0.6502, 0.1436, 0.0779], ["N", 0.4949, 0.3087, 0.6858], ["Si", 0.7033, 0.5563, 0.4765], ["O", 0.5578, 0.3107, 0.4629], ["N", 0.9847, 0.6697, 0.4138], ["O", 0.323, 0.2878, 0.0517], ["Si", 0.2493, 0.7059, 0.8534], ["N", 0.098, 0.244, 0.1118], ["Al", 0.7905, 0.0692, 0.0479], ["O", 0.4056, 0.0908, 0.133], ["N", 0.5382, 0.1246, 0.3156], ["Al", 0.9574, 0.0696, 0.8288], ["N", 0.8532, 0.1387, 0.7321], ["N", 0.206, 0.6213, 0.7473], ["Al", 0.6774, 0.1494, 0.2464], ["O", 0.7188, 0.2752, 0.8728], ["O", 0.6571, 0.6756, 0.4405], ["N", 0.8868, 0.7647, 0.8726], ["N", 0.6036, 0.504, 0.5686], ["N", 0.2841, 0.6139, 0.952], ["N", 0.2151, 0.6632, 0.5382], ["O", 0.167, 0.4318, 0.0184], ["O", 0.9425, 0.2866, 0.2903], ["O", 0.4409, 0.6523, 0.6563], ["Al", 0.7493, 0.0379, 0.776], ["Al", 0.2936, 0.1014, 0.6336], ["N", 0.0311, 0.5408, 0.6059], ["Al", 0.4693, 0.0451, 0.8135], ["Al", 0.0225, 0.9177, 0.6277], ["O", 0.6071, 0.097, 0.77], ["Al", 0.3776, 0.8685, 0.6854], ["N", 0.8291, 0.0074, 0.9068], ["N", 0.7086, 0.8513, 0.3], ["N", 0.2415, 0.2484, 0.6563], ["Si", 0.2044, 0.333, 0.1047], ["O", 0.3728, 0.766, 0.1489], ["O", 0.6353, 0.7315, 0.1242], ["Si", 0.9818, 0.3166, 0.4169], ["N", 0.7746, 0.5785, 0.9796], ["Si", 0.2448, 0.7786, 0.4702], ["N", 0.0619, 0.9643, 0.7756]]}, "run_times": ["r²SCAN and HSE06 on the channel's crystal in our DFT code (8 atoms): 26 s on 16 vCPUs (Intel Xeon).", "melt, quench and vibrations of the glass with PET-MAD, 6 runs (130 atoms): 3,363 to 4,250 s each on 4 vCPUs (AMD EPYC).", "r²SCAN relaxation of the glass in our DFT code, 6 runs (130 atoms): 141 to 482 s each on 16 vCPUs (AMD EPYC, Intel Xeon).", "levels of the glass in our DFT code, once with HSE06 and twice with dielectric-dependent PBE0, 6 runs (130 atoms): 267 to 592 s each on 16 vCPUs (Intel Xeon).", "melt and quench of the insulator on the channel with PET-MAD, 10 runs (247 atoms): 721 to 1,587 s each on 16 vCPUs (AMD EPYC, Intel Xeon).", "r²SCAN relaxation of the stack in our DFT code, 10 runs (247 atoms): 88 to 281 s each on 16 vCPUs (AMD EPYC, Intel Xeon)."]}